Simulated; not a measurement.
{"formula": "CdGaAlTe4", "space_group": "I-4", "property": "relaxed structure and formation energy", "method": {"name": "r²SCAN+rVV10", "program": "dft"}, "notes": ["A learned potential took the relaxation's first steps, and DFT finished it. No distortion of lower symmetry was looked for, except any that an order of spins or orbitals brings, so the crystal may be unstable against one.", "The values with spin–orbit coupling rest on a further run, with no atom moved. All the others leave it out.", "The hull is built from a list of measured and predicted phases of these elements, in the same method. Most of those were relaxed by a learned potential and then loosely by DFT, which in a few left the potential's cell as it was.", "Our list of phases has no other structure of this formula, so none was compared.", "The gap in r²SCAN+rVV10 is typically 20 to 30% too narrow, by our tests.", "With spin–orbit coupling a gap in r²SCAN+rVV10 is usually too narrow, so it needn't be nearer the real one than the gap without."], "structure": {"cell": {"a": 6.183, "c": 11.738}, "sites": [["Cd", "2a", 0, 0, 0], ["Ga", "2b", 0, 0, 0.5], ["Al", "2c", 0, 0.5, 0.25], ["Te", "8g", 0.2246, 0.2471, 0.6387]], "relaxed_in": "r²SCAN+rVV10", "before_relaxation": {"source": "a calculated one, made by putting other elements into a structure from the Materials Project or the Crystallography Open Database and relaxing it with the learned potential PET-OMat", "space_group": "I-4", "cell": {"a": 6.291, "c": 11.938}, "sites": [["Cd", "2a", 0, 0, 0], ["Ga", "2b", 0, 0, 0.5], ["Al", "2c", 0, 0.5, 0.25], ["Te", "8g", 0.2269, 0.245, 0.6387]]}}, "values": {"formation_energy_eV_per_atom": -0.499, "energy_above_hull_meV_per_atom": 0, "cohesive_energy_eV_per_atom": 3.09, "band_gap_eV": 1.56, "gap_is_direct": false, "least_direct_gap_eV": 1.74, "density_g_per_cm3": 5.32, "volume_Å3_per_atom": 32.06, "magnetic_order": "none", "formation_energy_with_spin_orbit_eV_per_atom": -0.49, "band_gap_with_spin_orbit_eV": 1.29, "least_direct_gap_with_spin_orbit_eV": 1.47, "dimensions_of_bonding": 3, "is_polar": false, "nearest_neighbours_Å": {"Al–Te": 2.63, "Ga–Te": 2.63, "Cd–Te": 2.83}, "neighbours": {"Cd": "4 Te at 2.83 Å [CdTe₄ tetrahedron]", "Ga": "4 Te at 2.63 Å [GaTe₄ tetrahedron, angles 103 to 113°]", "Al": "4 Te at 2.63 Å [AlTe₄ tetrahedron, angles 104 to 121°]", "Te": "1 Ga at 2.63 Å, 1 Al at 2.63 Å and 1 Cd at 2.83 Å"}, "lowest_mixture_of_other_formulas": [{"formula": "CdAl2Te4", "space_group": "I-4", "share_of_atoms": 0.5, "formation_energy_eV_per_atom": -0.554, "structure_is_from": "the Materials Project"}, {"formula": "CdGa2Te4", "space_group": "I-4", "share_of_atoms": 0.5, "formation_energy_eV_per_atom": -0.443, "structure_is_from": "the Materials Project"}], "energy_above_that_mixture_meV_per_atom": 0}, "notes_on_the_results": {"notes": ["Through its 4 Te, Cd shares corners with 4 Ga and 4 Al. Through its 4 Te, Ga shares corners with 4 Cd and 4 Al. Through its 4 Te, Al shares corners with 4 Cd and 4 Ga.", "The formation energy is relative to hcp Cd, α-Ga, fcc Al and trigonal Te.", "The relaxed crystal is itself among the listed phases, one from OQMD.", "No moments survive from a start with parallel spins.", "The band gap is indirect, from Γ to the zone-boundary point k = (0, 0, 1). The least direct gap lies at Γ. Here k is in the reciprocal axes of the conventional cell."], "on_the_method": {"known_error": "On compounds with a large volume per atom in our tests, it missed measured formation enthalpies by 0.06 eV per atom and volumes by 1.7% on average. Its competing phases and elements may have used any of our builds. Put on one zero, their energies agreed within 0.13 meV per atom in nine of ten, but about one magnetic run in fifty ended in another state."}}, "run_times": {"relaxation_and_ground_state": ["The learned potential PET-MAD, first guess at the structure, which DFT may not use (7 atoms): 8 s on 4 vCPUs (AMD EPYC).", "r²SCAN+rVV10 single point, 3 runs (7 atoms): from 10 s (32 k-points) to 27 s (200 k-points) on 4 vCPUs (Intel Xeon), summing to 56 s.", "r²SCAN+rVV10 relaxation (7 atoms, 36 k-points, 6 steps): 23 s on 4 vCPUs (Intel Xeon Platinum 8375C).", "r²SCAN+rVV10 single point with band energies, 2 runs (7 atoms, 4×4×4 k-mesh): 25 s (bands at 27 k-points) and 27 s (bands at 62 k-points) on 4 vCPUs (Intel Xeon).", "r²SCAN+rVV10+SOC single point with band energies, 2 runs (7 atoms, 32 k-points): 10 s (bands at 8 k-points) and 10 s (with a search for the band edges over many further k-points) on 16 vCPUs (Intel Xeon).", "Together these used 15 vCPU-minutes."]}}